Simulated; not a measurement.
{"formula": "PrVGe3", "space_group": "P6_3/mmc", "property": "surface energy and work function", "of": {"face": "(0 0 0 1)", "terminations": ["PrGe3, with V at 1.44 Å beneath it as cut", "V, with PrGe3 at 1.44 Å beneath it as cut"]}, "method": {"name": "r²SCAN on a slab", "program": "our DFT code", "known_error": "In our r²SCAN tests on four faces of Fe and Ni, work functions were 0.25 to 1.0 eV too low, and Fe's mean surface energy matched measurement; other magnets' are untested."}, "notes": ["The slab was started in the crystal's magnetic order, and no other was tried at the face.", "The surface stress is rough: in our test on one face of a metal, it went from 0.8 to 1.9 N/m with the mesh and the thickness.", "The moments are sizes, for each element's outermost atoms, however deep those lie. Each is within a sphere whose radius is about 0.4 of its atom's shortest bond, so a change in that bond at the face changes the value by that alone.", "The cut breaks 17.8 Pr–Ge (3.24 Å), 8.9 V–Ge (2.57 Å) and 3.0 V–V (2.89 Å) bonds per nm², for the two new faces together.", "The slab's two sides differ, so its energy and stress are their means, and any pair of numbers is in the order of the terminations.", "The slab is bare and stoichiometric. A learned potential (PET-OMat) chose its cut and starting positions, from which r²SCAN relaxed it, with its middle held. A reconstruction may have been missed, and no other thickness was tried.", "The remaining notes are on the crystal's structure and ground state.", "Pr is calculated as trivalent, with its 4f electrons held in the core, so their moment and levels are left out. Its PAW file is pslibrary's, regenerated with an added f projector that was set by agreement with VASP.", "r²SCAN can give a metal moments that are too large, or that the real one lacks, and can choose the wrong order."], "values": {"mean_surface_energy_J_per_m2": 1.27, "work_function_eV": [3.7, 3.34], "mean_tensile_surface_stress_averaged_over_directions_N_per_m": -0.1, "outer_atoms_move_out_from_slab_middle_A": [{"Pr": -0.16, "Ge": 0.03}, {"V": -0.33}], "moment_within_spheres_of_topmost_atoms_μB": [{"V": 1.66}, {"V": 1.62}], "their_moment_within_spheres_in_the_crystal_μB": [{"V": 1.56}, {"V": 1.56}]}, "structure": {"cell": {"a": 6.236, "c": 5.776}, "sites": [["Pr", "2c", "1/3", "2/3", 0.25], ["V", "2a", 0, 0, 0], ["Ge", "6h", 0.803, 0.606, 0.25]], "relaxed_in": "r²SCAN", "starting_structure": "a calculated one from the Materials Project", "slab": {"atoms": 20, "thickness_A": 11.6, "surface_cell": {"a": 6.24, "b": 6.24, "gamma": 120.0}}}, "ground_state": {"method": "r²SCAN", "program": "our DFT code", "energy_above_hull_meV_per_atom": 0, "magnetic_order_without_4f_moments": "antiferromagnetic"}, "notes_on_the_results": {"notes": ["Another cut of this face gives 1.28 J/m²."]}, "run_times": {"this_property": ["The learned potential PET-OMat, first guess at the structure, which DFT may not use (10 atoms): 15 s on 4 vCPUs (AMD EPYC).", "The learned potential PET-OMat, screening and relaxations of candidate slabs, 3 runs (at most 96 atoms): from 31 s (1 face) to 2.6 min (12 faces) on 16 vCPUs (AMD EPYC), summing to 4.2 min.", "Our DFT code, r²SCAN relaxation in a fixed cell, 5 runs (spin-polarised, cell with vacuum): from 80 s (20 atoms, 36 k-points, 5 steps) to 12 min (60 atoms, 15 k-points, 6 steps) on 16 vCPUs (Intel Xeon), summing to 28 min.", "Our DFT code, r²SCAN single point, 10 runs (spin-polarised): from 42 s (10 atoms, 972 k-points) to 15 min (60 atoms, 35 k-points, cell with vacuum) on 16 vCPUs (Intel Xeon), summing to 38 min.", "Together these used 19 vCPU-hours.", "These runs were for 5 cuts of its faces together."]}}